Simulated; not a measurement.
{"formula": "BaGeIrO6", "space_group": "P312", "property": "phonon spectrum", "method": {"name": "harmonic phonons by finite displacements in r²SCAN", "program": "The DFT code for the forces and phonopy 4.13 for the dynamical matrices, with our own scripts for the force constants, their interpolation and the sums", "known_error": "In our tests of r²SCAN on magnetic insulators, mostly with a U, the highest optical frequency at Γ, without any longitudinal shift, was typically 1% from the measured one and at worst 35% (17 crystals), and the entropy, which lacks the spins' part, up to 22% too low (4). Those tests had phonopy's usual interpolation, and not this one, which hasn't been tested against measurement. It's least sure for the softest sound waves, which it can make too stiff or too soft, and so for the displacements, above all in layers, chains or molecules."}, "notes": ["The force constants are from frozen waves at 6 distinct wavevectors, on a superlattice that is at least 10 Å across.", "Its magnetic state has less symmetry than its space group, as has any distortion that comes with it, which can split modes, and where it makes two kinds of one named point, the softer is listed.", "The LO–TO splitting is from Born charges and ε∞ found by perturbation theory with PBEsol+U, on the crystal as relaxed in PBEsol+U, with a U of 2.5 eV on Ir, so the longitudinal modes and the highest frequency are less sure than the rest.", "The sums over the modes are given whether or not the crystal survives to each temperature, and leave out anharmonicity, thermal expansion and the spins' part.", "An instability between the calculated wavevectors could be missed, as could a weak one to a uniform strain.", "The Debye temperature is that of a Debye spectrum with the same mean frequency, and can lie far from the usual one, which rests on the sound waves.", "The values leave out spin–orbit coupling.", "The remaining notes are on the crystal's structure and ground state.", "The magnetic orders were compared without spin–orbit coupling, which is strong on Ir, and can change which is lowest.", "r²SCAN can choose the wrong magnetic order, or give one to a crystal that really has none."], "caution": "The crystal's structure or ground state is in some doubt; see the notes after the results.", "structure": {"cell": {"a": 5.109, "c": 5.809}, "sites": [["Ba", "1a", 0, 0, 0], ["Ge", "1d", "1/3", "2/3", 0.5], ["Ir", "1f", "2/3", "1/3", 0.5], ["O", "6l", 0.0039, 0.3833, 0.6831]], "relaxed_in": "r²SCAN", "starting_structure": "a calculated one from the Alexandria database"}, "values": {"has_imaginary_modes": false, "highest_frequency_cm-1": 730, "optical_frequencies_at_gamma_cm-1": [88, 88, 118, 146, 214, 220, 254, 288, 289, 299, 312, 317, 446, 446, 494, 499, 503, 577, 583, 629, 645, 662, 663, 730], "frequencies_at_zone_boundary_cm-1": {"L": [42, 64, 78, 104, 109, 136, 179, 216, 220, 253, 268, 274, 278, 321, 361, 442, 450, 496, 511, 578, 591, 594, 627, 635, 667, 680, 713], "A": [52, 52, 74, 75, 88, 152, 154, 206, 212, 261, 288, 289, 291, 315, 320, 447, 448, 497, 501, 517, 586, 591, 628, 653, 655, 708, 726], "M": [53, 57, 85, 98, 110, 136, 180, 214, 225, 253, 264, 277, 281, 319, 358, 446, 449, 491, 510, 578, 594, 605, 626, 628, 661, 690, 713]}, "dispersion_cm-1": {"(ζ, 0, 0)": {"ζ = 0": [0, 0, 0, 88, 95, 118, 146, 214, 220, 254, 288, 299, 307, 315, 332, 446, 448, 498, 503, 569, 578, 586, 629, 645, 663, 668, 730], "ζ = 1/4*": [36, 59, 78, 82, 116, 122, 144, 215, 223, 259, 278, 287, 295, 316, 347, 447, 449, 492, 509, 578, 580, 597, 630, 635, 663, 675, 724], "ζ = 1/2": [53, 57, 85, 98, 110, 136, 180, 214, 225, 253, 264, 277, 281, 319, 358, 446, 449, 491, 510, 578, 594, 605, 626, 628, 661, 690, 713]}, "(ζ, ζ, 0)": {"ζ = 0": [0, 0, 0, 88, 96, 118, 146, 214, 220, 254, 288, 299, 307, 313, 334, 446, 448, 495, 503, 570, 580, 585, 629, 645, 662, 669, 730], "ζ = 1/3*": [69, 69, 97, 109, 117, 124, 180, 207, 215, 239, 279, 285, 297, 302, 357, 443, 460, 494, 497, 577, 592, 606, 623, 628, 675, 680, 708], "ζ = 1/2": [53, 57, 85, 98, 110, 136, 180, 214, 225, 253, 264, 277, 281, 319, 358, 446, 449, 491, 510, 578, 594, 605, 626, 628, 661, 690, 713]}, "(0, 0, ζ)": {"ζ = 0": [0, 0, 0, 88, 88, 141, 165, 214, 220, 258, 288, 289, 299, 312, 317, 446, 446, 494, 499, 516, 577, 583, 629, 662, 663, 694, 730], "ζ = 1/4*": [33, 33, 61, 83, 84, 144, 163, 210, 216, 258, 288, 289, 295, 313, 318, 446, 447, 496, 500, 516, 581, 586, 629, 658, 660, 700, 729], "ζ = 1/2": [52, 52, 74, 75, 88, 152, 154, 206, 212, 261, 288, 289, 291, 315, 320, 447, 448, 497, 501, 517, 586, 591, 628, 653, 655, 708, 726]}}, "density_of_states": {"bin_width_cm-1": 40, "percent_of_modes": [0, 9, 9, 5, 2, 8, 7, 10, 3, 0, 0, 7, 7, 1, 10, 7, 7, 5, 1]}, "mean_frequency_cm-1": 366, "mean_frequency_by_element_cm-1": {"Ba": 92, "Ge": 257, "Ir": 199, "O": 457}, "debye_temperature_of_the_mean_frequency_K": 701, "widest_gap_cm-1": 77, "branch_groups": [{"branches": 7, "range_cm-1": [0, 181], "kinetic_energy_percent": {"Ba": 42, "Ir": 29, "O": 15, "Ge": 14}}, {"branches": 8, "range_cm-1": [204, 363], "kinetic_energy_percent": {"O": 71, "Ge": 21}}, {"branches": 2, "range_cm-1": [440, 465], "kinetic_energy_percent": {"O": 96}}, {"branches": 5, "range_cm-1": [490, 615], "kinetic_energy_percent": {"O": 91}}, {"branches": 5, "range_cm-1": [623, 730], "kinetic_energy_percent": {"O": 96}}], "zero_point_energy_meV_per_atom": 68.0, "vibrational_free_energy_meV_per_atom": {"50 K": 68, "100 K": 66, "200 K": 55, "298 K": 38, "600 K": -52, "1000 K": -225}, "vibrational_entropy_J_per_K_mol_atoms": {"50 K": 2.1, "100 K": 6.1, "200 K": 13.8, "298 K": 20.5, "600 K": 35.4, "1000 K": 47.4}, "isochoric_heat_capacity_J_per_K_mol_atoms": {"50 K": 3.8, "100 K": 8.1, "200 K": 14.7, "298 K": 18.7, "600 K": 23.0, "1000 K": 24.2}, "isochoric_specific_heat_at_298_K_J_per_g_K": 0.338, "mean_on_site_force_constant_N_per_m": {"Ba": 81, "Ge": 361, "Ir": 757, "O": 228}, "rms_displacement_along_one_axis_at_298_K_Å": {"Ba": 0.095, "Ge": 0.072, "Ir": 0.067, "O": 0.09}, "rms_displacement_along_one_axis_at_0_K_Å": {"Ba": 0.039, "Ge": 0.036, "Ir": 0.028, "O": 0.056}, "rms_displacement_by_axis_at_298_K_Å": {"Ba": {"c": 0.077, "perpendicular to c": 0.103}, "Ge": {"c": 0.083, "perpendicular to c": 0.066}, "Ir": {"c": 0.079, "perpendicular to c": 0.061}, "O": {"c": 0.095, "perpendicular to c": 0.088}}}, "ground_state": {"method": "r²SCAN", "program": "dft", "energy_above_hull_meV_per_atom": 22, "magnetic_order": "antiferromagnetic", "kind_of_order_is_decided_in_this_method": null}, "notes_on_the_results": {"notes": ["For the interpolation, each force constant, apart from the dipoles' part, which is summed by Ewald's method, is shared among its pair's periodic images, with weights that fall as the seventh power of their distance, and the shares are then adjusted to meet Born and Huang's conditions of rotational invariance and zero stress. That leaves the modes at the superlattice's own wavevectors as they were calculated.", "The optical frequencies at Γ are without the shift of the longitudinal modes, which takes none above the highest.", "The zone's boundary is listed only where a wave doubles the cell. The softest mode there has 41% of its kinetic energy on Ba, 28% on Ir, 20% on O and 11% on Ge, and moves the atoms mostly perpendicular to c.", "The forces are those of its calculated antiferromagnetic order at 0 K.", "The dispersion's lines are in the reciprocal axes of the conventional cell, and run from Γ up to the wave that doubles the primitive cell. A point with * is interpolated, which is least sure for the lowest branches, and can make a real mode imaginary, or an imaginary one real. At ζ = 0 the longitudinal modes have their shift for that direction. The moments make some equivalent directions unlike. Each line is only one of those, and its indices don't say which.", "The remaining notes are on the crystal's structure and ground state.", "Without a U, the gap in r²SCAN of a compound with moments on an open d shell can be several times too narrow."]}, "run_times": {"this_property": ["r²SCAN single point, 128 runs (spin-polarised): from 17 s (18 atoms, 192 k-points) to 60 s (36 atoms, 96 k-points) on 16 vCPUs (AMD EPYC), summing to 87 min.", "PBEsol+U single point, 12 runs (18 atoms, spin-polarised): from 10 s (24 k-points, light settings) to 31 s (36 k-points) on 4 vCPUs (AMD EPYC), summing to 4.0 min.", "PBEsol+U single point, 2 runs (18 atoms, spin-polarised): 17 s (150 k-points) and 21 s (192 k-points) on 16 vCPUs (AMD EPYC).", "PBEsol+U search for the lowest filling of the orbitals, 2 runs (18 atoms, 12 k-points, spin-polarised, light settings): 7 to 13 s each on 4 vCPUs (AMD EPYC).", "PBEsol+U relaxation (18 atoms, 72 k-points, spin-polarised, 6 steps): 32 s on 16 vCPUs (AMD EPYC).", "PBEsol+U single point with band energies, 3 runs (18 atoms, 150 k-points, spin-polarised): from 22 s (bands at 19 k-points) to 58 s (bands at 176 k-points) on 16 vCPUs (AMD EPYC), summing to 1.8 min.", "PBEsol+U DFPT permittivity and Born charges with their ground state (18 atoms, 150 k-points, further k-points of its own for the field's response, spin-polarised): 2.6 min on 16 vCPUs (AMD EPYC).", "phonopy, phonon spectrum and thermal properties from given force constants (9 atoms): 3 s on 4 vCPUs (AMD EPYC).", "phonopy, phonon spectrum and thermal properties from given force constants (9 atoms): 28 s on 1 vCPU (Intel Xeon).", "phonopy, phonon density of states from given force constants (9 atoms): 11 s on 1 vCPU (Intel Xeon).", "phonopy, phonon dispersion from given force constants (9 atoms): 1 s on 1 vCPU (Intel Xeon).", "Together these used 25 vCPU-hours."]}}